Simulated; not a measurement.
{"film": "IrSi", "face": "IrSi(011)", "precursor": "Ir(Me-amd)(CO)2", "co_reactants": ["SiH3CH3"], "abbreviations": {"HMe-amd": "N,N'-dimethylacetamidine, C4H10N2", "Me-amd": "N,N'-dimethylacetamidinate, C4H9N2"}, "about": "A calculated cycle of thermal atomic layer deposition (ALD), in growth on one face of the film itself, so it says nothing of nucleation on another material. Its values are calculated, and use a measurement only where they say so. The precursor and the process may never have been tried, and volatility wasn't calculated. * marks an adsorbed species, (g) a gas and (s) a solid. Formulas show which atoms are joined, and no multiple bonds.", "caveat": "In rev-vdW-DF2's tests of this slab with Cl, CO and an adatom, a finer k-mesh than the energies' moved an energy of adsorption by up to 0.03 eV (1.6%), and more held layers by 0.07 eV (4.1%), where the percentages are of those energies' mean size.", "series": ["Thermal ALD on IrSi(011) with SiH3CH3, in which the metal's precursor changes", "Thermal ALD on IrSi(011) from Ir(Me-amd)(CO)2, in which the co-reactant changes", "Thermal ALD from Ir(Me-amd)(CO)2 and SiH3CH3, in which the film or its face changes"], "conditions": "Ir(Me-amd)(CO)2 at 10 Pa for 2 s, then SiH3CH3 at 100 Pa for 10 s, each followed by 5 s in vacuum.", "method": {"slab": "The slab was cut from the crystal at rev-vdW-DF2's lattice (a = 5.556, b = 3.295, c = 6.265 Å), and is 7.4 Å thick, with its lowest 50% of atoms held and Si outermost. In rev-vdW-DF2 it had the lowest surface energy, by only 1 to 3%, of 38 endings of 9 low-index faces that aren't polar, each in its smallest cell, at chemical potentials midway between those of the film's equilibria with its two neighbouring solids.", "dft": "Plane-wave PAW DFT in our DFT code. Each adsorbed fragment and each step was calculated alone on a slab about 11 to 14 Å wide. Learned potentials proposed poses and paths, and rev-vdW-DF2 gave the structures and the adsorbates' harmonic vibrations. r²SCAN+rVV10, optB88-vdW and RPBE are single points on those. optB88-vdW is close kin to rev-vdW-DF2, so their agreement shows little. RPBE has no dispersion, and can leave a molecule unbound on those structures, which acts as a false barrier to its landing, so its kinetics means little for bulky precursors.", "network": "The steps were listed by rule: the loss of each ligand, the scissions of small fragments, chosen transfers of H and of ligands, and the ways to volatile products. A step outside that list may be faster. A metal complex or silane that any of our cycles doses is taken only in the pose in which it lands, even where a step makes it on the face. Some have a form that is lower by 0.2 to about 2 eV, so such a step can be far too slow. A larger ligand breaks down only by the one or two routes that a rough search with the learned potential PET-MAD found easiest, and takes H in one order. That choice matters: for one Ru precursor, adding other cycles' carbon fragments cut the growth 7 to 600 times, and the precursor's own deposition thousands of times.", "rates": "Harmonic transition-state theory, on the adsorbates' own modes less a saddle's lowest, with those under 50 cm⁻¹ raised to that, and ideal gases with their full entropy. There's no tunnelling, and equivalent paths count once. Diffusion and a molecule's landing in its adsorbed state are assumed to have no barrier. An atom joins or leaves a solid, with no barrier, as a bare adatom. On a flat face a lone one usually lies well above the solid, so the last ligand may leave more easily at a real step or island. A metal atom can also do so with one of the face's O, as at a kink, and in a further run with one halogen. Either can give etching, which may or may not be real. Where DFT's layers of a compound film's own elements, or of Al or Zn, gather into islands, atoms also pass straight between those and the solids, which can speed etching as well as growth, though a step's values are a lone adatom's. Other atoms first have to leave theirs.", "simulation": "Our own mean-field rate equations, with 15 sites a nm² and nothing fitted to measurements, ran from the clean face for up to 100 cycles. Residues can go on building up for thousands, so even a growth that isn't marked as still changing may later fall, or stop. By-products never return, one with a metal, Si or B but no C or H leaves no faster than its vapour pressure in that functional allows (where it isn't also a reactant, and the calculated solids and 100 Pa of O2 can make it up; RPBE's is often many powers of ten above the others', and can give false etching), and the face keeps its structure. In a cycle, residues stay on top and block the face, and a solid that their chemical potentials favour is only noted. The precursor was also run by itself, on the steps that all its cycles on this face share, and once more with its metal's carbides, nitrides, oxides and phosphides free to grow and one atomic layer of the film within reach. Any carbon of its own can also become graphite, with no barrier, in a third such run, and in no other. In those three its own O, and its N except on a nitride, are crowded as its other fragments are. No other solid has a surface of its own, so the model can miss the growth of an oxide that ends a real window. The cycles ended sooner only where they repeated exactly, or were very slow to integrate. Any others are marked as still changing if their deposit varied by over 5% plus 0.005 atoms a nm² in the last 30, unless they swing. A swing's mean can depend on the time steps. The metal and each calculated compound of the film's two elements can grow, with no barrier to nucleation or to mixing, though a bare metal atom reaches a compound only through its pure solid, and one atomic layer of the earlier film can react in each cycle, or in the whole of a reactant's run by itself. Many windows rest on that depth. Si or B that nothing takes up stays adsorbed, so its dose limits itself by assumption. Bare foreign adatoms that are under 1e-20 a site name no solid, unless the face also holds islands of them, or bare carbon chains.", "crowding": "A fragment's binding weakens as in DFT's layers of it, or of one with the same two or more atoms other than H, and steeply beyond the densest, which a small cell can make too sharp for a large ligand. Any other, and NH3, is raised by the layer's spreading pressure times its van der Waals footprint, and if it's volatile by at most its binding. Any attraction in DFT's layers is left out, unless single atoms gather into islands. A gas with a calculated vapour pressure counts as volatile above 1e-4 Pa, a sharp switch that can itself start or stop the growth. Only this cycle's own layers lend their curves, so another cycle on this face may crowd the same fragment differently. A molecule that may lie on top of the layer takes almost no room, so one that evaporates slowly can pile up past a layer. A metal complex's saddle is raised as its reactants are, and any other by the mean of its two sides. There are no hydrogen bonds between unlike species, so NH3 and H2O are hindered too much. In 5678 of our rev-vdW-DF2 calculations of a fragment or a saddle in a layer of another, made after this rule was chosen, the mean rise was 0.52 eV, and 0.80 eV by this rule, whose mean error was 0.50 eV (77% of the rises' mean size). 40% of those layers were of O, CO, Cl or F, and 75% on pure metals. A full layer can jam, since a step's products need their whole size in it, which can give a false lack of growth. Growth can be very sensitive to those sizes: making one residue 7% smaller cut one cycle's a hundredfold, and giving fragments that differ only in H their own sizes, in place of one, moved some onsets by over 200 K, in several functionals alike. The model also assumes that H crowds only H, that bare metal atoms crowd only each other, that a co-reactant's own O, N, halogen, Si, B, Al or Zn species crowd only each other (but for O beside a halide or oxide precursor), and that all the rest crowd each other. In DFT's layers those groups do crowd each other. The assumption stands in for a real layer's defects and for reactions on top of it, so the groups' amounts can add up to more than a real face holds. One further run has a single group. Where a layer was calculated in two cells, and its lone fragment binds more strongly in the wider one than in the narrower, that gain is left out, as is any smaller repulsion."}, "checks_against_measurements": ["This model missed our pass mark against published processes (70% of each outcome right, and temperatures within 50 K, better than guessing their median and 75% in order). So did an earlier version, whose cases guided its changes. It ran at its own doses, on flat faces, and is fitted to no case, but wasn't built blind to any. Growth counted, self-limited or not, at any temperature that the paper tried, unless one foreign solid stayed favoured. The figures are rev-vdW-DF2's. Its new cases are too few for a pass. Of 6 processes that grew the metal, it grew it in 3, but all of those are just old cases with one more dose. In 6 that grew an oxide or a nitride, it grew no metal, but nothing else either. For 7 precursors, its temperatures of decomposition were a mean 219 K from the published ones (42% of the absolute temperature; +162 K with its sign), or 120 K (23%; +40 K) if their carbon can become graphite, against 85 K for guessing their median. Many of the published ones are only upper bounds, and one is disputed. On the old cases, which are no test of the changes, it grew the metal in 19 of the 24 that did (RPBE in 4, and rev-vdW-DF2 in 2 if every adsorbate crowds every other), and wrongly in 3 of the 11 that didn't. It was off by 78 K (16%; +58 K) in 18 lowest reported temperatures of growth, against 47 K for guessing, and by 267 K (50%; +255 K) in 8 of decomposition, or 126 K (24%; +37 K) with graphite, against 86 K. Temperatures outside 50 to 650 °C count as those ends, and without graphite 9 of the 15 precursors didn't decompose below 650 °C. Most of the processes that grew the metal burn the ligands of Ru, Rh or Ir, and none confirms the model's growth from a chloride, or of a silicide or an aluminide.", "Against the tabulated enthalpies of 26 whole reactions of 12 precursors (halides, carbonyls and RuO₄), for each molecule of precursor, the mean absolute error was 1.57 eV (47% of the mean size) in rev-vdW-DF2, 1.59 (47%) in r²SCAN+rVV10, 1.94 (57%) in optB88-vdW and 1.76 (52%) in RPBE. Every one was too far uphill in every method, so the methods' spread doesn't show this error. VASP repeated three of them in all but RPBE, and was a further 0.05 to 0.36 eV uphill (2% to 13% of the error). In rev-vdW-DF2, 93 differences between them of over 0.3 eV (5.1 on average) were 15% off, and 95% had the right sign. So rev-vdW-DF2 missed our pass mark (0.5 eV and 15%). For 3 that burn two precursors' ligands, the mean absolute error was 5.53 eV (8.9% of the mean size) in rev-vdW-DF2, 4.46 (7.1%) in r²SCAN+rVV10, 5.67 (9.1%) in optB88-vdW and 4.88 (7.8%) in RPBE. So rev-vdW-DF2 missed our pass mark (the same).", "Against 15 barriers of small molecules on Ru, Rh, Ir and NiAl, derived from measurements (three are those of functionals that match molecular beams, one of them RPBE), the mean absolute error was 0.41 eV (46% of the mean size) in rev-vdW-DF2, 0.50 (55%) in r²SCAN+rVV10, 0.35 (39%) in optB88-vdW and 0.16 (18%) in RPBE. On average rev-vdW-DF2 put the 7 from the gas 0.56 eV (77%) too low, the 5 splittings on the surface 0.29 eV (31%) too low and the 3 recombinations 0.28 eV (22%) too high. In rev-vdW-DF2, 29 differences between them of over 0.2 eV (0.87 on average) were 58% off, and 86% had the right sign. So rev-vdW-DF2 missed our pass mark (0.2 eV and 25%, with differences under 50% off and 85% right in sign). RPBE met it. Trends between faces are barely tested. No measured case had a halogen, a precursor or a large ligand, or was on Mo or a silicide.", "Against 9 binding energies of H, O and small molecules on Ru, Rh and Ir, derived from measurements, the mean absolute error was 0.33 eV (29% of the mean size) in rev-vdW-DF2, 0.49 (43%) in r²SCAN+rVV10, 0.33 (29%) in optB88-vdW and 0.29 (25%) in RPBE. In rev-vdW-DF2, all of them were too strong. RPBE's error is mostly that of NH₃ and two alkanes, which it binds too weakly or not at all. In rev-vdW-DF2, 7 differences between them of over 0.2 eV (0.61 on average) were 25% off, and 100% had the right sign. So rev-vdW-DF2 missed our pass mark (0.2 eV and 25%, with differences under 50% off and 85% right in sign). Trends between faces are barely tested. No measured case had a halogen, a precursor or a large ligand, or was on Mo or a compound."], "this_network": {"fragments": 79, "steps": {"with a saddle": 125, "with no saddle on their lowest proposed path": 5, "with an estimated top": 1}, "layers": 21}, "how_steps_are_given": "Each functional's list is the reaction energy and the barrier (electronic, in eV), and log10 of the rate constant per second at 200, 300 and 400 °C. All are for the bare face, and count from reactants that lie apart, so crowding changes them. A rate is the constant times each reactant's coverage, and a landing's is for one site at its dose's pressure. The bonds and the prefactor are rev-vdW-DF2's, and the prefactor goes with the electronic barrier at 300 °C. The lists of fastest steps rank only scissions, chosen transfers and desorption, and not additions or most other reverse steps, which may be faster.", "cycle": {"simulation": "rev-vdW-DF2's at 225 °C", "outcome": "unlimited growth, with solid C favoured", "its last cycle's balance for each Ir atom, to two figures, without traces but with side reactions, which an endless supply of gas can make huge": "Ir(Me-amd)(CO)2(g) + 0.89 SiH3CH3(g) → 0.051 Ir3Si(s) + 0.83 IrSi(s) + 0.1 HMe-amd(g) + 0.74 CH3CHNCH3(g) + 0.18 CH3NCCH2(g) + 0.35 C2H4(g) + 0.59 CH2NH(g) + 0.22 HCN(g) + 2 CO(g) + 1.6 H2(g) + 0.063 CH4(g)", "route": "One closed route along that cycle's net flows, for one unit of IrSi. Others run beside it, so its net reaction needn't be the balance.", "net": {"reaction": "Ir(Me-amd)(CO)2(g) + SiH3CH3(g) → IrSi(s) + 3/2 CH3CHNCH3(g) + 1/2 CH2NH(g) + 2 CO(g) + 3/2 H2(g)", "electronic energy, and free energy at 200, 300 and 400 °C with each gas at 1 bar, in eV": {"rev-vdW-DF2": [1.04, -1.38, -1.83, -2.28], "r²SCAN+rVV10": [1.12, -1.29, -1.74, -2.19], "optB88-vdW": [1.17, -1.25, -1.7, -2.14], "RPBE": [1.03, -1.39, -1.84, -2.28]}, "agreement": "The functionals agree on the sign at 300 °C, where they differ by up to 0.14 eV, or 8% of its mean size.", "by_other_methods": {"about": "Enthalpy at 298 K, partly from measurement. The gases and the solid's free atoms are in each method, in Gaussians, with rev-vdW-DF2's vibrations. The atoms condense by their elements' measured enthalpies of sublimation (CRC Handbook, 2000), and a compound forms from its elements in rev-vdW-DF2. It has no spin–orbit coupling, whose lowering of a heavy atom would put deposition further downhill. No rate or simulation uses it. Against the tabulated enthalpies of 12 reductions of gaseous halides and oxides by H₂, the mean absolute error was 0.46 eV (20% of the mean size) in ωB97M-V, 0.55 (23%) in ωB97M(2) and 0.35 (15%) in CCSD(T). So ωB97M-V missed our pass mark (0.5 eV and 15%). On the 26 reactions by which the slabs' methods were checked, the mean absolute error was 0.72 eV (21% of the mean size) in ωB97M-V, 0.85 (25%) in ωB97M(2) and 0.32 (9.4%) in CCSD(T). On the 3 that burn ligands, the mean absolute error was 1.68 eV (2.7% of the mean size) in ωB97M-V, 1.68 (2.7%) in ωB97M(2) and 0.32 (2.1%) in CCSD(T) (on the 1 that gave a value). No scored case had Rh or Ir.", "enthalpy_at_25_°C_eV": {"CCSD(T)": 0.43, "ωB97M-V": 0.27, "ωB97M(2)": 1.04}}}, "doses": [{"dose": "Ir(Me-amd)(CO)2", "sum": "Ir(Me-amd)(CO)2(g) + 1/3 SiCH3* + 1/6 CH3* → 1/3 Ir3Si(s) + CH3CHNCH3(g) + 1/2 CH2NH(g) + 1/2 CH2CN* + 2 CO(g) + 1/2 H2(g)", "steps": [{"step": "Ir(Me-amd)(CO)2(g) → Ir(Me-amd)(CO)2*", "rev-vdW-DF2": [-3.57, 0.0, 3.6, 3.6, 3.6], "r²SCAN+rVV10": [-4.15, 0.0, 3.6, 3.6, 3.6], "optB88-vdW": [-3.42, 0.0, 3.6, 3.6, 3.6], "RPBE": [-1.42, 0.0, 3.6, 3.6, 3.6]}, {"step": "Ir(Me-amd)(CO)2* → Ir(Me-amd)(CO)* + CO*", "rev-vdW-DF2": [-0.31, 0.63, 6.8, 8.0, 8.8], "r²SCAN+rVV10": [-0.26, 0.79, 5.1, 6.6, 7.7], "optB88-vdW": [-0.36, 0.53, 7.9, 8.9, 9.6], "RPBE": [-0.46, 0.47, 8.5, 9.4, 10.1], "bonds_at_the_saddle": "Ir–C 2.49 Å", "log10_prefactor": 13.6}, {"step": "Ir(Me-amd)(CO)* → Ir(Me-amd)* + CO*", "rev-vdW-DF2": [0.57, 1.25, -0.4, 1.9, 3.5], "r²SCAN+rVV10": [0.63, 1.47, -2.7, 0.0, 1.9], "optB88-vdW": [0.58, 1.2, 0.1, 2.4, 3.9], "RPBE": [0.6, 1.25, -0.4, 2.0, 3.6], "bonds_at_the_saddle": "Ir–C 2.56 Å", "log10_prefactor": 12.9}, {"step": "Ir(Me-amd)* → Ir* + Me-amd*", "rev-vdW-DF2": [0.34, 0.87, 3.3, 4.9, 6.1], "r²SCAN+rVV10": [0.4, 1.0, 1.9, 3.8, 5.1], "optB88-vdW": [0.27, 0.82, 3.9, 5.4, 6.4], "RPBE": [0.21, 0.98, 2.2, 4.0, 5.3], "bonds_at_the_saddle": "Ir–N 3.33 Å", "log10_prefactor": 12.6}, {"step": "Me-amd* → CH3CNCH3* + CH3N*", "rev-vdW-DF2": [0.52, 0.92, 3.7, 5.3, 6.4], "r²SCAN+rVV10": [0.46, 0.8, 5.0, 6.4, 7.3], "optB88-vdW": [0.63, 1.08, 2.0, 3.9, 5.2], "RPBE": [0.88, 1.33, -0.7, 1.6, 3.3], "bonds_at_the_saddle": "C–N 2.01 Å", "log10_prefactor": 13.4}, {"step": "SiCH3* → CH3* + Si*", "times": "1/3", "rev-vdW-DF2": [-0.09, 1.19, 0.1, 2.2, 3.8], "r²SCAN+rVV10": [-0.09, 1.31, -1.1, 1.2, 2.9], "optB88-vdW": [-0.09, 1.18, 0.2, 2.3, 3.8], "RPBE": [-0.01, 1.38, -1.9, 0.6, 2.3], "bonds_at_the_saddle": "C–Si 2.09 Å", "log10_prefactor": 12.7}, {"step": "CH3N* → CH2N* + H*", "rev-vdW-DF2": [-0.02, 0.45, 9.3, 9.9, 10.3], "r²SCAN+rVV10": [-0.12, 0.34, 10.5, 10.9, 11.1], "optB88-vdW": [-0.07, 0.52, 8.5, 9.2, 9.7], "RPBE": [-0.29, 0.4, 9.8, 10.3, 10.7], "bonds_at_the_saddle": "C–H 1.55 Å", "log10_prefactor": 13.8}, {"step": "CO* → CO(g)", "times": "2", "rev-vdW-DF2": [1.51, 1.51, 0.9, 3.5, 5.4], "r²SCAN+rVV10": [1.62, 1.62, -0.3, 2.5, 4.5], "optB88-vdW": [1.44, 1.44, 1.6, 4.1, 5.9], "RPBE": [1.07, 1.07, 5.5, 7.3, 8.6], "log10_prefactor": 16.8}, {"step": "CH3* → CH2* + H*", "times": "1/2", "rev-vdW-DF2": [0.6, 1.09, 1.6, 3.5, 4.8], "r²SCAN+rVV10": [0.44, 1.09, 1.6, 3.4, 4.7], "optB88-vdW": [0.77, 1.16, 0.9, 2.9, 4.2], "RPBE": [0.86, 1.27, -0.3, 1.9, 3.5], "bonds_at_the_saddle": "C–H 1.63 Å", "log10_prefactor": 13.0}, {"step": "Ir* → Ir(s)", "reaction_energy_eV": {"rev-vdW-DF2": -1.2, "r²SCAN+rVV10": -1.33, "optB88-vdW": -1.1, "RPBE": -1.08}}, {"step": "3 Ir(s) + Si* → Ir3Si(s)", "times": "1/3", "reaction_energy_eV": {"rev-vdW-DF2": -0.91, "r²SCAN+rVV10": -1.09, "optB88-vdW": -0.86, "RPBE": -0.95}}, {"step": "CH3CNCH3* + H* → CH3CHNCH3*", "rev-vdW-DF2": [0.36, 0.73, 5.0, 6.3, 7.2], "r²SCAN+rVV10": [0.53, 0.91, 3.1, 4.7, 5.9], "optB88-vdW": [0.25, 0.69, 5.4, 6.6, 7.5], "RPBE": [0.25, 0.78, 4.5, 5.9, 6.8], "bonds_at_the_saddle": "C–H 1.53 Å", "log10_prefactor": 12.7}, {"step": "CH3CHNCH3* → CH3CHNCH3(g)", "rev-vdW-DF2": [1.69, 1.69, 0.1, 3.0, 5.1], "r²SCAN+rVV10": [1.97, 1.97, -2.8, 0.6, 3.0], "optB88-vdW": [1.7, 1.7, 0.1, 3.0, 5.1], "RPBE": [0.72, 0.72, 10.5, 11.6, 12.4], "log10_prefactor": 17.9}, {"step": "CH2N* + H* → CH2NH*", "rev-vdW-DF2": [-0.45, 0.61, 6.1, 7.2, 8.0], "r²SCAN+rVV10": [-0.43, 0.71, 5.1, 6.3, 7.2], "optB88-vdW": [-0.42, 0.66, 5.6, 6.7, 7.6], "RPBE": [-0.27, 0.67, 5.5, 6.7, 7.5], "bonds_at_the_saddle": "N–H 1.39 Å", "log10_prefactor": 12.5}, {"step": "CH2NH* → CHNH* + H*", "times": "1/2", "rev-vdW-DF2": [-0.22, 0.42, 10.2, 10.7, 11.1], "r²SCAN+rVV10": [-0.35, 0.43, 10.0, 10.6, 11.0], "optB88-vdW": [-0.12, 0.48, 9.5, 10.2, 10.6], "RPBE": [-0.18, 0.46, 9.7, 10.3, 10.8], "bonds_at_the_saddle": "C–H 1.58 Å", "log10_prefactor": 14.4}, {"step": "CH2NH* → CH2NH(g)", "times": "1/2", "rev-vdW-DF2": [1.7, 1.7, 0.9, 3.8, 5.9], "r²SCAN+rVV10": [1.98, 1.98, -2.1, 1.4, 3.8], "optB88-vdW": [1.63, 1.63, 1.6, 4.4, 6.4], "RPBE": [0.96, 0.96, 8.7, 10.3, 11.4], "log10_prefactor": 18.8}, {"step": "CHNH* → CNH* + H*", "times": "1/2", "rev-vdW-DF2": [0.43, 1.17, 2.1, 4.1, 5.5], "r²SCAN+rVV10": [0.46, 1.29, 0.8, 3.0, 4.5], "optB88-vdW": [0.48, 1.21, 1.6, 3.7, 5.1], "RPBE": [0.48, 1.2, 1.8, 3.8, 5.2], "bonds_at_the_saddle": "C–H 1.56 Å", "log10_prefactor": 14.3}, {"step": "CNH* → CN* + H*", "times": "1/2", "rev-vdW-DF2": [0.36, 1.25, 1.7, 3.7, 5.1], "r²SCAN+rVV10": [0.25, 1.31, 1.1, 3.2, 4.7], "optB88-vdW": [0.34, 1.33, 0.8, 3.0, 4.5], "RPBE": [0.36, 1.33, 0.9, 3.0, 4.6], "bonds_at_the_saddle": "N–H 1.40 Å", "log10_prefactor": 14.7}, {"step": "CN* + CH2* → CH2CN*", "times": "1/2", "rev-vdW-DF2": [-0.51, 0.92, 3.3, 5.0, 6.1], "r²SCAN+rVV10": [-0.5, 1.09, 1.5, 3.5, 4.9], "optB88-vdW": [-0.57, 0.9, 3.5, 5.1, 6.3], "RPBE": [-0.71, 0.95, 3.0, 4.7, 6.0], "bonds_at_the_saddle": "C–C 1.86 Å", "log10_prefactor": 13.1}, {"step": "2 H* → H2*", "times": "1/2", "rev-vdW-DF2": [0.66, 1.09, 2.3, 4.3, 5.7], "r²SCAN+rVV10": [0.99, 1.39, -0.9, 1.6, 3.5], "optB88-vdW": [0.51, 0.93, 3.9, 5.7, 6.9], "RPBE": [0.48, 1.01, 3.1, 5.0, 6.3], "bonds_at_the_saddle": "H–H 0.79 Å", "log10_prefactor": 13.9}, {"step": "H2* → H2(g)", "times": "1/2", "rev-vdW-DF2": [0.06, 0.06, 11.8, 11.7, 11.6], "r²SCAN+rVV10": [0.07, 0.07, 11.6, 11.6, 11.5], "optB88-vdW": [0.07, 0.07, 11.7, 11.6, 11.6], "RPBE": [-0.02, 0.0, 12.6, 12.4, 12.2], "log10_prefactor": 12.2}]}, {"dose": "SiH3CH3", "sum": "1/3 Ir3Si(s) + SiH3CH3(g) + 1/2 CH2CN* → IrSi(s) + 1/2 CH3CHNCH3(g) + 1/3 SiCH3* + H2(g) + 1/6 CH3*", "steps": [{"step": "SiH3CH3(g) → SiH3CH3*", "rev-vdW-DF2": [-0.39, 0.0, 5.1, 5.0, 5.0], "r²SCAN+rVV10": [-0.49, 0.0, 5.1, 5.0, 5.0], "optB88-vdW": [-0.41, 0.0, 5.1, 5.0, 5.0], "RPBE": [0.14, 0.14, 0.9, 1.4, 1.8]}, {"step": "SiH3CH3* → SiH2CH3* + H*", "rev-vdW-DF2": [-1.56, 0.04, 12.0, 12.0, 12.1], "r²SCAN+rVV10": [-1.88, 0.07, 11.7, 11.8, 11.9], "optB88-vdW": [-1.32, 0.04, 12.0, 12.1, 12.1], "RPBE": [-1.27, 0.1, 11.3, 11.5, 11.6], "bonds_at_the_saddle": "Si–H 1.52 Å", "log10_prefactor": 12.4}, {"step": "SiH2CH3* → SiHCH3* + H*", "note": "Its lowest proposed path had no saddle. Any further barrier is the height of a pose on that path over the lowest one.", "rev-vdW-DF2": [-0.27, 0.28, 10.3, 10.9, 11.3], "r²SCAN+rVV10": [-0.36, 0.3, 10.1, 10.7, 11.2], "optB88-vdW": [-0.23, 0.25, 10.7, 11.2, 11.6], "RPBE": [-0.21, 0.27, 10.5, 11.1, 11.5], "log10_prefactor": 13.4}, {"step": "SiHCH3* → SiCH3* + H*", "rev-vdW-DF2": [0.0, 0.45, 8.2, 8.9, 9.5], "r²SCAN+rVV10": [-0.06, 0.53, 7.3, 8.2, 8.9], "optB88-vdW": [0.1, 0.52, 7.4, 8.3, 9.0], "RPBE": [-0.11, 0.38, 8.9, 9.5, 10.0], "bonds_at_the_saddle": "Si–H 1.73 Å", "log10_prefactor": 12.9}, {"step": "SiCH3* → CH3* + Si*", "times": "2/3", "values": "as above"}, {"step": "1/2 Ir3Si(s) + Si* → 3/2 IrSi(s)", "times": "2/3", "reaction_energy_eV": {"rev-vdW-DF2": -0.74, "r²SCAN+rVV10": -0.88, "optB88-vdW": -0.78, "RPBE": -0.75}}, {"step": "CH3* → CH2* + H*", "times": "1/2", "values": "as above"}, {"step": "CH2CN* + CH2* → CH2CNCH2*", "times": "1/2", "rev-vdW-DF2": [0.33, 1.24, 0.2, 2.5, 4.1], "r²SCAN+rVV10": [0.55, 1.44, -2.0, 0.7, 2.6], "optB88-vdW": [0.33, 1.11, 1.6, 3.7, 5.1], "RPBE": [0.41, 1.1, 1.7, 3.8, 5.2], "bonds_at_the_saddle": "N–C 2.04 Å", "log10_prefactor": 13.4}, {"step": "CH2CNCH2* + H* → CH3NCCH2*", "times": "1/2", "rev-vdW-DF2": [-0.8, 0.6, 6.2, 7.3, 8.1], "r²SCAN+rVV10": [-0.79, 0.86, 3.5, 5.1, 6.2], "optB88-vdW": [-0.84, 0.53, 7.0, 8.0, 8.6], "RPBE": [-0.9, 0.79, 4.2, 5.7, 6.7], "bonds_at_the_saddle": "C–H 1.83 Å", "log10_prefactor": 12.6}, {"step": "CH3NCCH2* + H* → CH3CNCH3*", "times": "1/2", "rev-vdW-DF2": [-0.34, 0.8, 4.9, 6.4, 7.4], "r²SCAN+rVV10": [-0.14, 0.95, 3.3, 5.0, 6.2], "optB88-vdW": [-0.49, 0.79, 5.1, 6.5, 7.4], "RPBE": [-0.45, 0.9, 3.9, 5.5, 6.7], "bonds_at_the_saddle": "C–H 1.71 Å", "log10_prefactor": 13.4}, {"step": "CH3CNCH3* + H* → CH3CHNCH3*", "times": "1/2", "values": "as above"}, {"step": "CH3CHNCH3* → CH3CHNCH3(g)", "times": "1/2", "values": "as above"}, {"step": "2 H* → H2*", "values": "as above"}, {"step": "H2* → H2(g)", "values": "as above"}]}]}, "competing_reactions": {"fastest_steps_of_each_reactant_and_ligand": {"Ir(Me-amd)(CO)2*": [{"step": "Ir(Me-amd)(CO)2* → Ir(CO)2* + Me-amd*", "rev-vdW-DF2": [-0.89, 0.22, 10.3, 10.7, 11.0], "r²SCAN+rVV10": [-0.98, 0.24, 10.0, 10.5, 10.8], "optB88-vdW": [-0.94, 0.22, 10.3, 10.7, 11.0], "RPBE": [-1.31, 0.25, 10.0, 10.5, 10.8], "bonds_at_the_saddle": "Ir–N 2.69 Å", "log10_prefactor": 12.6}, {"step": "Ir(Me-amd)(CO)2* + H* → Ir(CO)2* + HMe-amd*", "rev-vdW-DF2": [-0.64, 0.48, 8.0, 8.8, 9.4], "r²SCAN+rVV10": [-0.57, 0.54, 7.4, 8.3, 9.0], "optB88-vdW": [-0.73, 0.5, 7.8, 8.6, 9.2], "RPBE": [-1.16, 0.43, 8.6, 9.3, 9.8], "bonds_at_the_saddle": "Ir–N 2.31 Å, N–H 1.43 Å", "log10_prefactor": 13.1}, {"step": "Ir(Me-amd)(CO)2* → Ir(Me-amd)(CO)* + CO*", "values": "as above"}, {"step": "Ir(Me-amd)(CO)2* → Ir(Me-amd)(CO)2(g)", "rev-vdW-DF2": [3.57, 3.57, -16.1, -9.6, -5.1], "r²SCAN+rVV10": [4.15, 4.15, -22.3, -14.7, -9.5], "optB88-vdW": [3.42, 3.42, -14.6, -8.3, -4.0], "RPBE": [1.42, 1.42, 6.7, 9.2, 11.0], "log10_prefactor": 21.7}], "SiH3CH3*": [{"step": "SiH3CH3* → SiH3CH3(g)", "rev-vdW-DF2": [0.39, 0.39, 11.5, 12.1, 12.4], "r²SCAN+rVV10": [0.49, 0.49, 10.4, 11.2, 11.7], "optB88-vdW": [0.41, 0.41, 11.3, 11.9, 12.3], "RPBE": [-0.14, 0.0, 13.0, 13.1, 13.1], "log10_prefactor": 15.5}, {"step": "SiH3CH3* → SiH2CH3* + H*", "values": "as above"}, {"step": "SiH3CH3* → SiH3* + CH3*", "note": "In DFT further bonds parted beyond its top.", "rev-vdW-DF2": [-1.53, 1.51, -3.6, -0.8, 1.1], "r²SCAN+rVV10": [-1.81, 1.5, -3.5, -0.7, 1.2], "optB88-vdW": [-1.36, 1.61, -4.6, -1.7, 0.4], "RPBE": [-1.3, 1.75, -6.1, -2.9, -0.7], "bonds_at_the_saddle": "C–Si 2.38 Å", "log10_prefactor": 12.5}], "Me-amd*": [{"step": "Me-amd* → CH3CNCH3* + CH3N*", "values": "as above"}, {"step": "Me-amd* → CH3NC(CH2)NCH3* + H*", "rev-vdW-DF2": [0.65, 1.2, 1.8, 3.7, 5.1], "r²SCAN+rVV10": [0.52, 1.26, 1.2, 3.2, 4.6], "optB88-vdW": [0.77, 1.25, 1.3, 3.3, 4.7], "RPBE": [1.13, 1.56, -2.0, 0.6, 2.4], "bonds_at_the_saddle": "C–H 1.48 Å", "log10_prefactor": 14.3}], "CO*": [{"step": "CO* → CO(g)", "values": "as above"}, {"step": "CO* → C* + O*", "rev-vdW-DF2": [1.82, 2.46, -13.0, -8.5, -5.4], "r²SCAN+rVV10": [1.65, 2.65, -15.1, -10.2, -6.8], "optB88-vdW": [1.86, 2.35, -11.9, -7.6, -4.6], "RPBE": [1.94, 2.48, -13.2, -8.7, -5.5], "bonds_at_the_saddle": "C–O 2.24 Å", "log10_prefactor": 13.1}]}, "the_precursor_alone": {"about": "One dose and purge of the precursor on the clean face at 400 °C, in rev-vdW-DF2's simulation.", "gases_given_off_less_taken_up_per_nm2": {"CO(g)": 6400, "Ir(Me-amd)(CO)2(g)": -3200, "CH2NH(g)": 2600, "CH3NCCH2(g)": 1800, "CH3CHNCH3(g)": 1100, "H2(g)": 540, "HCN(g)": 320}, "left_on_each_nm2": {}, "one_of_its_routes": "Ir(Me-amd)(CO)2(g) → Ir(s) + 1/2 CH3CHNCH3(g) + 1/2 CH3NCCH2(g) + CH2NH(g) + 2 CO(g)", "steps": [{"step": "Ir(Me-amd)(CO)2(g) → Ir(Me-amd)(CO)2*", "values": "as above"}, {"step": "Ir(Me-amd)(CO)2* → Ir(CO)2* + Me-amd*", "values": "as above"}, {"step": "Ir(CO)2* → Ir(CO)* + CO*", "rev-vdW-DF2": [0.51, 1.22, -0.7, 1.5, 3.1], "r²SCAN+rVV10": [0.63, 1.43, -2.9, -0.3, 1.6], "optB88-vdW": [0.49, 1.14, 0.1, 2.2, 3.7], "RPBE": [0.55, 1.2, -0.5, 1.7, 3.2], "bonds_at_the_saddle": "Ir–C 3.02 Å", "log10_prefactor": 12.3}, {"step": "Ir(CO)* + Me-amd* → Ir(Me-amd)(CO)*", "rev-vdW-DF2": [0.07, 0.61, 6.1, 7.2, 8.0], "r²SCAN+rVV10": [0.09, 0.71, 5.0, 6.3, 7.2], "optB88-vdW": [0.09, 0.57, 6.5, 7.6, 8.3], "RPBE": [0.3, 0.94, 2.5, 4.3, 5.5], "bonds_at_the_saddle": "Ir–N 3.03 Å", "log10_prefactor": 12.5}, {"step": "Ir(Me-amd)(CO)* → Ir(Me-amd)* + CO*", "values": "as above"}, {"step": "Ir(Me-amd)* → Ir* + Me-amd*", "values": "as above"}, {"step": "Me-amd* → CH3CNCH3* + CH3N*", "values": "as above"}, {"step": "CH3CNCH3* → CH3NCCH2* + H*", "times": "1/2", "rev-vdW-DF2": [0.34, 1.14, 1.9, 3.7, 5.0], "r²SCAN+rVV10": [0.14, 1.1, 2.3, 4.1, 5.3], "optB88-vdW": [0.49, 1.28, 0.4, 2.5, 4.0], "RPBE": [0.45, 1.34, -0.3, 1.9, 3.5], "bonds_at_the_saddle": "C–H 1.71 Å", "log10_prefactor": 13.7}, {"step": "CH3NCCH2* → CH3NCCH2(g)", "times": "1/2", "rev-vdW-DF2": [2.64, 2.64, -8.2, -3.5, -0.2], "r²SCAN+rVV10": [3.08, 3.08, -12.9, -7.3, -3.5], "optB88-vdW": [2.5, 2.5, -6.6, -2.2, 0.9], "RPBE": [1.62, 1.62, 2.7, 5.5, 7.5], "log10_prefactor": 19.8}, {"step": "CH3N* → CH2N* + H*", "values": "as above"}, {"step": "CH3CNCH3* + H* → CH3CHNCH3*", "times": "1/2", "values": "as above"}, {"step": "CH3CHNCH3* → CH3CHNCH3(g)", "times": "1/2", "values": "as above"}, {"step": "CH2N* + H* → CH2NH*", "values": "as above"}, {"step": "CH2NH* → CH2NH(g)", "values": "as above"}, {"step": "CO* → CO(g)", "times": "2", "values": "as above"}, {"step": "Ir* → Ir(s)", "values": "as above"}]}, "by_thermodynamics": {"about": "Each reactant's most favourable overall reaction by itself or with the film, whatever its rate, among the calculated solids and this network's gases, by rev-vdW-DF2's free energy at 300 °C.", "Ir(Me-amd)(CO)2": {"reaction": "17/4 IrSi(s) + Ir(Me-amd)(CO)2(g) → 7/4 Ir3Si(s) + 1/2 Si3N4(s) + SiO2(s) + 15/4 C(s) + 9/4 CH4(g)", "electronic energy, and free energy at 200, 300 and 400 °C with each gas at 1 bar, in eV": {"rev-vdW-DF2": [-8.65, -8.55, -8.51, -8.45], "r²SCAN+rVV10": [-9.5, -9.4, -9.36, -9.3], "optB88-vdW": [-9.03, -8.93, -8.88, -8.83], "RPBE": [-6.35, -6.26, -6.21, -6.15]}, "agreement": "The functionals agree on the sign at 300 °C, where they differ by up to 3.15 eV, or 38% of its mean size."}, "SiH3CH3": {"reaction": "SiH3CH3(g) → SiC(s) + 3 H2(g)", "electronic energy, and free energy at 200, 300 and 400 °C with each gas at 1 bar, in eV": {"rev-vdW-DF2": [-0.01, -1.2, -1.38, -1.57], "r²SCAN+rVV10": [0.08, -1.11, -1.29, -1.48], "optB88-vdW": [0.03, -1.17, -1.35, -1.53], "RPBE": [0.6, -0.59, -0.77, -0.96]}, "agreement": "The functionals agree on the sign at 300 °C, where they differ by up to 0.61 eV, or 51% of its mean size."}}, "decomposition_in_the_gas": {"method": "Single points in Gaussian bases in our DFT code, on PBE0-D3(BJ) structures, for the single steps that a search with the learned potential OrbMol-v2 found likeliest. Saddles have transition-state theory's rates, and bonds that break without one a ceiling, from rejoining at every collision. The rates are for 10 Pa of the vapour in 100 Pa of N2, and are forward ones alone, so less is lost where the products rejoin. Surfaces, chains and routes of several steps aren't counted, and can be far faster. Against 5 measured rates of silanes' and aluminium alkyls' eliminations at high pressure, the rates were off by a mean factor of 18.1 in ωB97M-V, 19.8 in PBE0-D3(BJ) and 86.0 in r²SCAN-D4. As free-energy barriers, in ωB97M-V, 8 differences between them of over 0.2 eV (0.68 on average) were 29% off, and 100% had the right sign. So ωB97M-V missed our pass mark (tenfold, with differences under 50% off and 85% right in sign). No transition metal's rate was checked, nor the slowing at low pressure. These rates aren't in the simulation.", "Ir(Me-amd)(CO)2": {"fastest_at_400_°C": "Ir(Me-amd)(CO)2 → Ir(Me-amd)(CO) + CO", "log10 of a ceiling on the calculated channels' forward rate per second at 200, 300 and 400 °C": {"ωB97M-V": [-10.6, -5.5, -1.9], "PBE0-D3(BJ)": [-13.8, -8.2, -4.2], "r²SCAN-D4": [-14.9, -9.1, -5.0], "ωB97M(2)": [-12.5, -7.1, -3.3], "CCSD(T)": [-11.4, -6.2, -2.5]}}, "SiH3CH3": {"fastest_at_400_°C": "SiH3CH3 → SiHCH3 + H2", "doubts": ["This molecule is one of the check's. At 915 °C and high pressure, ωB97M-V's rate for single molecules is 1.8 times too slow."], "log10 of the calculated channels' forward rate per second at 200, 300 and 400 °C": {"ωB97M-V": [-14.1, -9.2, -5.7], "PBE0-D3(BJ)": [-12.9, -8.2, -4.9], "r²SCAN-D4": [-12.6, -7.9, -4.7], "ωB97M(2)": [-15.1, -10.0, -6.4], "CCSD(T)": [-14.6, -9.5, -6.0]}}}}, "simulated_growth": {"about": "Simulated every 25 °C. Growth is the metal's atoms a nm² in the last cycle, and counts from 0.15. It's unlimited, as in chemical vapour deposition, if it's over 30 or if a dose of the precursor by itself still deposits over a quarter as much after 200 to 1,900 s of it, on the shared steps, which lack any traps or routes that this cycle's add. That deposit may then still be changing, by tenfold or more. What one reactant deposits otherwise is named at about that share, and etching is a net loss of the metal. Such rates assume an endless supply of gas. Self-limited growth needn't be saturated, since the cycle may clear the residues that stop a reactant by itself. A window is where growth is self-limited, the metal's share of the deposit is within 9 at.% of the film's, the precursor doesn't go on depositing with its residues, and no foreign solid is named. One is named only if it's favoured at the end of every dose (in unlimited growth, of the precursor's), among the elements and the incomplete set of compounds, nearly all binary, that were calculated. The face also has to hold over one atom a nm² of each of its foreign elements, even if only in whole ligands, so a solid may be favoured within a window too. Of several, the one that gains most for each of its atoms is named, though another may be more stable. Wherever growth passed those tests as self-limited, up to five cycles were also run with the precursor's dose 100 times as long, and likewise with that of any co-reactant with Al or Zn. The precursor's part of a deposit is its metal, and that co-reactant's is all the rest. Unless that part was then under 4.5 atoms a nm², or under 7.5 times the usual growth, whole runs followed with the dose 10 and 100 times as long, and one that swings gives its mean. A rise from one length to the next is steep if each usual dose's length adds over 0.15 atoms a nm², and over a quarter of the usual growth. Growth doesn't count as self-limited where that part passes 45 atoms a nm² (80 for the precursor on a metal, with a co-reactant of Si or B, or with one of Al or Zn where the precursor alone deposits under 0.15) with or after a steep rise, even if it then levels off. Where the hundredfold dose gave under 45, but over 13.5 and over 22.5 times the usual growth, a dose 1,000 times as long was run too, which counts only if its own rise is steep. All those runs start from the clean face, which a longer dose can poison sooner, so a rise can be missed. The amounts are given up to 400 °C, and not for the further runs. All four functionals put every checked deposition from a halide, a carbonyl or RuO4 too far uphill, by about half of its enthalpy's mean size, so a lack of growth, or etching, may be false even where they agree.", "doubt": "Any metal from the precursor by itself grows at this compound face's rates, though it would soon cover the face, so such growth may be false. As the precursor lands, a ligand already lets go of much of its hold on the metal, so its binding includes that, and its first barriers aren't those of the whole molecule. Whether a search finds such a form is partly chance, and can make similar precursors' binding differ by over 2 eV. The precursor's carbon has no sink in the model's main runs, so any that stays shuts the face, and limits the growth by assumption. A lack of deposition by the precursor alone, or a window's upper end, is therefore no sign that it's stable. In the other limit, if its carbon can also become graphite with no barrier, which may be too easy, the precursor alone first goes on depositing at 225 °C in rev-vdW-DF2. Only bare C atoms and chains become graphite, so any other fragments can jam the face, and delay that by over 100 K. In rev-vdW-DF2 at 250 °C a dose converts or removes nearly all of the main solid in the one layer within reach, so with a deeper reach it might go on.", "rev-vdW-DF2": {"outcomes": {"50 to 75 °C": "no growth of IrSi", "100 to 200 °C": "no growth of IrSi, with solid C favoured", "225 °C": "unlimited growth, with solid C favoured", "250 °C": "unlimited growth, off the film's composition, with solid C favoured; a dose converts or removes nearly all of the main solid within reach, so the amounts may depend on that assumed depth", "275 to 325 °C": "unlimited growth, off the film's composition, with solid C favoured", "350 to 425 °C": "unlimited growth, with solid C favoured", "450 to 550 °C": "unlimited growth, off the film's composition, with solid C favoured", "575 to 650 °C": "unlimited growth, with solid C favoured"}, "°C": [100, 150, 200, 250, 300, 350, 400], "Ir in a cycle": [0, 0.009, 0.14, 14, 120, 730, 3200], "Si in a cycle": [0, 0, 0.23, 9.4, 70, 620, 3700], "Ir from the precursor alone, with no sink for its carbon": [0, 0.0086, 0.081, 12, 120, 730, 3200], "Ir from the precursor alone, if its residues can form solids, and its carbon graphite, with no barrier": [0, 0.0086, 0.081, 12, 120, 730, 3200], "earlier_cycles_that_did_grow_where_the_last_doesn't,_if_ten_or_more": {"200 °C": 49}, "C left in broken ligands by its first dose": [10, 12, 12, 4.5, 0.33, 0.098, 0.043], "at_200_°C_where_the_cycles_give_no_growth": {"left_on_each_nm2": {"SiCH3*": 6.5, "Ir(CO)*": 3.1, "Ir(CO)2*": 1.2, "H*": 0.81}, "most_limiting_step": "Ir(Me-amd)(CO)* → Ir(Me-amd)* + CO*, in the dose and purge of Ir(Me-amd)(CO)2. Its barrier on the bare face is 1.25 eV. Made ten times faster both ways, it raises the growth a few cycles later from 0.14 to 4, the most of 33 tried that pile up no residue. Over the last 20 of 200 more cycles the mean growth is 4 with that haste, and 0.14 without."}}, "r²SCAN+rVV10": {"outcomes": {"50 to 125 °C": "no growth of IrSi", "150 to 250 °C": "no growth of IrSi, with solid C favoured", "275 to 325 °C": "unlimited growth, off the film's composition, with solid C favoured", "350 to 375 °C": "unlimited growth, off the film's composition, with solid Si3N4 favoured", "400 to 650 °C": "unlimited growth, off the film's composition, with solid C favoured"}, "°C": [100, 150, 200, 250, 300, 350, 400], "Ir in a cycle": [0, 0, 0, 0.072, 1.3, 7.0, 29], "Si in a cycle": [0, 0, 0, 0.12, 2.1, 12, 48], "Ir from the precursor alone, with no sink for its carbon": [0, 0, 0, 0.027, 0.55, 5.1, 29], "Ir from the precursor alone, if its residues can form solids, and its carbon graphite, with no barrier": [0, 0, 0, 0.027, 0.55, 5.1, 29], "still_changing_in_the_last_cycle": "250 °C", "C left in broken ligands by its first dose": [5.4, 2.5, 0.71, 0.87, 1.1, 0.28, 0.25], "at_250_°C_where_the_cycles_give_no_growth": {"left_on_each_nm2": {"SiCH3*": 6.5, "Ir(CO)*": 3.2, "H*": 2.4, "Ir(CO)2*": 1.2}, "most_limiting_step": "Ir(CO)* → Ir* + CO*, in the dose and purge of SiH3CH3. Its barrier on the bare face is 1.62 eV. Made ten times faster both ways, it raises the growth a few cycles later from 0.072 to 0.25, the most of 24 tried that pile up no residue. Over the last 20 of 200 more cycles the mean growth is 0.25 with that haste, and 0.072 without. It makes a bare adatom, which real growth may not need."}}, "optB88-vdW": {"outcomes": {"50 to 75 °C": "no growth of IrSi", "100 to 125 °C": "no growth of IrSi, with solid C favoured", "150 °C": "unlimited growth, off the film's composition, with solid C favoured", "175 °C": "unlimited growth, with solid C favoured", "200 °C": "growth, with solid C favoured; the deposit rises steeply with a longer dose of Ir(Me-amd)(CO)2, to several layers", "225 °C": "growth, off the film's composition, with solid C favoured; the deposit rises steeply with a longer dose of Ir(Me-amd)(CO)2, to several layers", "250 °C": "unlimited growth, off the film's composition, with solid C favoured", "275 to 300 °C": "unlimited growth, off the film's composition, with solid C favoured; a dose converts or removes nearly all of the main solid within reach, so the amounts may depend on that assumed depth", "325 to 450 °C": "unlimited growth, off the film's composition, with solid C favoured", "475 to 525 °C": "unlimited growth, with solid C favoured", "550 to 575 °C": "the equations couldn't be integrated", "600 to 650 °C": "unlimited growth, with solid C favoured"}, "°C": [100, 150, 200, 250, 300, 350, 400], "Ir in a cycle": [0.013, 0.16, 4.9, 61, 420, 2700, 13000], "Si in a cycle": [0.018, 0.063, 3.6, 12, 72, 570, 4000], "Ir from the precursor alone, with no sink for its carbon": [0, 0.1, 0.078, 1.2, 290, 2700, 13000], "Ir from the precursor alone, if its residues can form solids, and its carbon graphite, with no barrier": [0, 0.1, 0.078, 1.2, 290, 2700, 13000], "atoms a nm² in a cycle with longer doses of Ir(Me-amd)(CO)2": {"200 °C": {"times as long": [1, 10, 100], "Ir": [4.9, 44, 280], "Si": [3.6, 4.1, 4.4]}, "225 °C": {"times as long": [1, 10, 100], "Ir": [20, 140, 1100], "Si": [5.5, 6.2, 6.2]}}, "still_changing_in_the_last_cycle": "125 °C", "C left in broken ligands by its first dose": [9.2, 13, 16, 7.0, 3.9, 0.28, 0.23], "at_125_°C_where_the_cycles_give_no_growth": {"left_on_each_nm2": {"SiCH3*": 6.6, "Ir(CO)2*": 2.9, "Ir(Me-amd)(CO)*": 0.38, "CH2CN*": 0.15}, "most_limiting_step": "Ir(Me-amd)(CO)* → Ir(Me-amd)* + CO*, in the dose and purge of SiH3CH3. Its barrier on the bare face is 1.20 eV. Made ten times faster both ways, it raises the growth a few cycles later from 0.049 to 0.12, the most of 18 tried that pile up no residue. Over the last 20 of 200 more cycles the mean growth is 0.09 with that haste, and 0.044 without."}}, "RPBE": {"outcomes": {"50 to 100 °C": "no growth of IrSi", "125 to 225 °C": "no growth of IrSi, with solid C favoured", "250 to 525 °C": "unlimited growth, with solid C favoured", "550 to 650 °C": "unlimited growth"}, "°C": [100, 150, 200, 250, 300, 350, 400], "Ir in a cycle": [0, 0, 0.0076, 0.21, 2.0, 6.7, 27], "Si in a cycle": [0, 0, 0.011, 0.23, 2.2, 9.1, 38], "Ir from the precursor alone, with no sink for its carbon": [0, 0.075, 0.31, 4.4, 4.4, 8.2, 27], "Ir from the precursor alone, if its residues can form solids, and its carbon graphite, with no barrier": [0, 0.075, 0.31, 4.4, 4.4, 8.2, 27], "C left in broken ligands by its first dose": [1.3, 5.8, 4.9, 0.054, 0, 0, 0], "at_225_°C_where_the_cycles_give_no_growth": {"left_on_each_nm2": {"SiCH3*": 5.2, "Ir(CO)*": 3.3, "CH3*": 1.6, "SiN(C(CH3)(NCH3))(CH3)*": 0.64}, "most_limiting_step": "Ir(Me-amd)(CO)* → Ir(Me-amd)* + CO*, in the dose and purge of Ir(Me-amd)(CO)2. Its barrier on the bare face is 1.25 eV. Made ten times faster both ways, it raises the growth a few cycles later from 0.027 to 0.11, the most of 4 tried that pile up no residue. Over the last 20 of 200 more cycles the mean growth is 0.089 with that haste, and 0.031 without."}}, "rev-vdW-DF2, if every adsorbate crowds every other": {"50 °C": "no growth of IrSi", "75 to 100 °C": "no growth of IrSi, with solid C favoured", "125 to 150 °C": "no growth of IrSi", "175 to 200 °C": "no growth of IrSi, with solid C favoured", "225 °C": "unlimited growth, with solid C favoured", "250 to 500 °C": "unlimited growth, off the film's composition, with solid C favoured", "525 to 650 °C": "unlimited growth, with solid C favoured"}}, "one_simulated_cycle": {"about": "Cycle 38 of rev-vdW-DF2's simulation at 225 °C, on each nm². Only the largest amounts are given.", "doses": [{"dose": "Ir(Me-amd)(CO)2", "gases_given_off_less_taken_up": {"CO(g)": 6.3, "Ir(Me-amd)(CO)2(g)": -3.6, "CH3CHNCH3(g)": 2.3, "CH2NH(g)": 2.0, "H2(g)": 0.97, "C2H4(g)": 0.91, "HCN(g)": 0.78}, "left_after_its_purge": {"SiCH3*": 4.3, "Ir(CO)2*": 1.5, "Ir(CO)*": 1.4, "CH3*": 1.4, "H*": 0.56, "SiN(C(CH3)(NCH3))(CH3)*": 0.23}, "change_in_solids": {"Ir3Si(s)": 0.96, "IrSi(s)": 0.49, "Ir2Si(s)": 0.037, "Ir(s)": 0.025}}, {"dose": "SiH3CH3", "gases_given_off_less_taken_up": {"H2(g)": 4.7, "SiH3CH3(g)": -3.2, "CO(g)": 0.86, "C2H4(g)": 0.37, "CH3CHNCH3(g)": 0.3, "CH4(g)": 0.14, "CH2NH(g)": 0.1}, "left_after_its_purge": {"SiCH3*": 6.0, "Ir(CO)*": 2.0, "CH3*": 1.8, "Ir(CO)2*": 0.79, "H*": 0.74, "CH2*": 0.16}, "change_in_solids": {"IrSi(s)": 2.5, "Ir3Si(s)": -0.78}}]}, "simulated_window_up_to_400_°C": {"rev-vdW-DF2": "none", "r²SCAN+rVV10": "none", "optB88-vdW": "none", "RPBE": "none", "agreement": "No functional has one.", "rev-vdW-DF2, if every adsorbate crowds every other": "none"}}